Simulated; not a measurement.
{"formula": "TlTaS3", "space_group": "Pnma", "property": "self-trapping of a carrier as a small polaron", "of": {"carrier": "electron"}, "method": {"name": "r²SCAN supercell at one k-point, searched from several distortions in PBEsol, with the carrier's self-interaction avoided by taking its energy from an orbital of the distorted, neutral cell and its forces from a run with a twentieth of it", "program": "VASP 6.6.1, with our DFT code for the permittivities", "known_error": "In 34 cases in oxides and halides, of which only three were free holes, it agreed with measurement on whether a carrier traps itself."}, "notes": ["A starting distortion around a single atom was calculated for Ta, and for no other element.", "Only a few of the crystal's bonds and sites were distorted, so a trap elsewhere isn't ruled out.", "The values leave out spin–orbit coupling."], "caution": "The crystal's structure or ground state is in some doubt; see the notes after the results.", "structure": {"cell": {"a": 9.34, "b": 3.519, "c": 14.456}, "sites": [["Tl", "4c", 0.0253, 0.25, 0.1726], ["Ta", "4c", 0.3389, 0.25, 0.9305], ["S", "4c", 0.2461, 0.25, 0.7875], ["S", "4c", 0.3082, 0.25, 0.5], ["S", "4c", 0.479, 0.25, 0.0982]], "relaxed_in": "r²SCAN", "starting_structure": "a measured one from the Crystallography Open Database"}, "values": {"trapping_energy_eV": 0.0}, "ground_state": {"method": "r²SCAN", "program": "our DFT code", "energy_above_hull_meV_per_atom": 0, "magnetic_order": "none"}, "notes_on_the_results": {"notes": ["The supercell has 60 atoms, and its images lie 10.0 Å apart. In that cell, at one mean-value k-point, away from Γ, VASP relaxed two starting distortions with PBEsol, in which none bound the electron, and then the likeliest of them with r²SCAN. In r²SCAN, at that k-point, the undistorted cell's lowest empty orbital is 76% on Ta and 23% on S, counting only what lies within spheres about the atoms, which would miss much of it if it is s-like.", "No self-trapped electron was found. From the likeliest starting structure it spread too far to count as localised in both functionals, even when the forces that it exerts on the atoms were artificially increased. So the trapping energy is given as 0. A large polaron, wider than the cell, isn't ruled out.", "The remaining notes are on the crystal's structure and ground state.", "Without spin–orbit coupling, a narrow gap in r²SCAN of a compound of Sb, Te, Hg or Tl can be too wide as well as too narrow."]}, "run_times": {"this_property": ["Our DFT code, r²SCAN single point (20 atoms, 20 k-points): 9 s on 4 vCPUs (AMD EPYC).", "Our DFT code, r²SCAN single point (20 atoms, 84 k-points): 19 s on 4 vCPUs (AMD EPYC).", "Our DFT code, r²SCAN DFPT Γ-point phonons, permittivity and Born charges with their ground state (20 atoms, 84 k-points, 384-point k-mesh for the density and further k-points of its own for the field's response): 4.6 min on 16 vCPUs (AMD EPYC).", "Our DFT code, r²SCAN DFPT Γ-point phonons with their ground state (20 atoms, 330 k-points): 4.2 min on 16 vCPUs (AMD EPYC).", "pydefect, finite-size charge corrections: 5 s on 4 vCPUs (AMD EPYC)."]}}